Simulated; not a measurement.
{"formula": "OsSi", "space_group": "P2_13", "property": "relaxed structure and ground state", "method": {"name": "revPBE", "program": "dft", "in_general": "The crystal is relaxed with density functional theory in a plane-wave PAW code, using revPBE, a GGA functional, with spin. DFT starts from a learned potential's guess (PET-MAD or PET-OMat) where that lies near the starting structure, and from the starting structure too where the guess goes far. A few collinear magnetic orders are tried wherever a moment survives, and the relaxation keeps the starting symmetry unless such an order lowers it. All this is at 0 K, for perfectly ordered crystals, without zero-point energy, spin–orbit coupling, a Hubbard U or long-range dispersion forces."}, "structure": {"cell": {"a": 4.803}, "sites": [["Os", "4a", 0.1271, 0.1271, 0.1271], ["Si", "4a", 0.4145, 0.4145, 0.4145]], "relaxed_in": "revPBE", "starting_structure": "a measured one from the Crystallography Open Database", "before_relaxation": {"space_group": "P2_13", "cell": {"a": 4.729}, "sites": [["Os", "4a", 0.11, 0.11, 0.11], ["Si", "4a", 0.41, 0.41, 0.41]]}}, "values": {"volume_Å3_per_atom": 13.85, "density_g_per_cm3": 13.09, "formation_energy_eV_per_atom": -0.336, "band_gap_eV": 0.5, "least_direct_gap_eV": 0.55, "magnetic_order": "none"}, "measured": ["Measured at an unlisted temperature: a = 4.729 Å (Korst et al., Journal of Physical Chemistry 61, 1541, 1957; COD 1527671). The relaxed volume is 4.8% larger. In the measured cell, the relaxed fractional coordinates put every atom within 0.14 Å of its measured place."], "notes_on_the_results": {"notes": ["Relaxed OsSi: space group P2_13, 8 atoms in the primitive cell, 13.85 Å³ per atom, 13.09 g/cm³", "Neighbours: Os has 7 Si (1 at 2.39, 3 at 2.44 and 3 at 2.80 Å) and 6 Os at 2.94 Å. Si has 7 Os (1 at 2.39, 3 at 2.44 and 3 at 2.80 Å). The shortest Si–Si distance is 2.99 Å.", "Formation energy: −0.336 eV per atom, from hcp Os (space group P6_3/mmc) and Si (space group Fd-3m).", "Magnetism: no moments survive from a start with parallel spins.", "Band gap (revPBE): 0.50 eV, indirect, from a point near k = (0.28, 0, 0) to a point near k = (0.39, 0.08, 0). At their nearest, the two edges' k-points lie 0.17 Å⁻¹ apart. The least direct gap is 0.55 eV, at a point near k = (0.33, 0, 0). Here k is in the reciprocal axes of the conventional cell."]}, "run_times": {"this_calculation": ["revPBE single point, 2 runs (8 atoms): 3 s (432 k-points) and 4 s (5×5×5 k-mesh, spin-polarised) on 4 vCPUs (AMD EPYC).", "revPBE relaxation (8 atoms, 250 k-points, 6 steps): 23 s on 4 vCPUs (Intel Xeon).", "revPBE single point with band energies, 3 runs (8 atoms, 250 k-points): from 3 s (bands at 20 k-points) to 14 s (bands at 71 k-points) on 4 vCPUs, summing to 21 s.", "Together these used 3.4 vCPU-minutes."]}}